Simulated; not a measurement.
{"formula": "Er3Ru4Si12", "space_group": "Cmce", "property": "plasma frequency and Fermi velocity", "method": {"name": "r²SCAN", "program": "Our DFT code and BoltzTraP2 26.3.1", "known_error": "In our tests on 28 metals, its plasma frequencies missed the measured ones by 13% in the median and were mostly too high, most of all in the magnets Fe and FeSn, at 1.7 and 2.6 times the measured."}, "notes": ["BoltzTraP2 interpolated the bands from 3069 irreducible k-points. The sums over the Fermi surface are at 300 K, without spin–orbit coupling. The plasma frequency is Drude's, unscreened. All electrons are taken to have one mean free path λ, which isn't calculated. Correlations that make electrons heavier are left out.", "The remaining notes are on the crystal's structure and ground state.", "Er is calculated as trivalent, with its 4f electrons held in the core, so their moment and levels are left out. Its PAW file is pslibrary's, regenerated with an added f projector that was set by agreement with VASP."], "values": {"plasma_frequency_eV": 1.92, "rms_fermi_velocity_1e5_m_per_s": 3.44, "resistivity_times_mean_free_path_1e-16_ohm_m2": 49.7, "lowest_plasma_frequency_eV": 1.9, "highest_plasma_frequency_eV": 1.93, "resistivity_times_mean_free_path_along_best_axis_1e-16_ohm_m2": 48.9, "resistivity_times_mean_free_path_along_worst_axis_1e-16_ohm_m2": 50.4}, "structure": {"cell": {"a": 18.406, "b": 8.069, "c": 8.073}, "sites": [["Er", "4a", 0, 0, 0], ["Er", "8e", 0.25, 0.2468, 0.25], ["Ru", "8d", 0.1693, 0, 0], ["Ru", "8f", 0, 0.1272, 0.6275], ["Si", "8d", 0.2945, 0, 0], ["Si", "8f", 0, 0.1665, 0.3339], ["Si", "16g", 0.1172, 0.004, 0.7276], ["Si", "16g", 0.1172, 0.2276, 0.5054]], "relaxed_in": "r²SCAN", "starting_structure": "a calculated one from the Materials Project"}, "ground_state": {"method": "r²SCAN", "program": "our DFT code", "energy_above_hull_meV_per_atom": 0, "magnetic_order_without_4f_moments": "none"}, "notes_on_the_results": {"notes": ["The plasma frequency is 1.93 eV along b, 1.93 along c and 1.90 along a, with a root mean square of 1.92. On their own k-mesh, these sums have 0.19 states per eV and atom at the Fermi level.", "The resistivity times λ is 48.9 × 10⁻¹⁶ Ω m² along b, 49.9 along a and 50.4 along c, with a harmonic mean of 49.7."]}, "run_times": {"this_property": ["Our DFT code, r²SCAN single point with band energies, 16 runs (38 atoms, 90 k-points): from 35 s (bands at 36 k-points) to 2.2 min (bands at 614 k-points) on 16 vCPUs (AMD EPYC), summing to 27 min.", "BoltzTraP2, band interpolation and Boltzmann transport, 6 runs (38 atoms, 6 bands): from 2 s (36 irreducible k-points) to 61 s (3,069 irreducible k-points) on 4 vCPUs (AMD EPYC), summing to 78 s.", "Together these used 7.2 vCPU-hours."]}}